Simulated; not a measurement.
{"formula": "CsPbAs", "space_group": "R3m", "property": "band gap", "method": {"name": "HSE06, without phonons or spin–orbit coupling, but for the values that name the coupling", "program": "dft", "known_error": "In our tests on 56 compounds of Tl, Pb or Bi, HSE06 without spin–orbit coupling missed the measured gap by 0.5 eV on average, and was usually too wide."}, "notes": ["HSE06's band edges were sought on its k-mesh, at points where the ground state's bands lie at or near their edges, and where its own levels pointed to a narrower gap. So a place that symmetry doesn't fix is usually taken from those bands, and is only rough.", "The change that spin–orbit coupling makes to the gap is from HSE06 made self-consistent with it.", "In our tests on 16 gaps under 4 eV, HSE06 with the coupling was 0.2 eV narrower than measured on average, and it can be 1 eV narrower in an ionic crystal.", "Coordinates of k are in the reciprocal axes of the conventional cell.", "The remaining notes are on the crystal's structure and ground state.", "The ground state's two gaps alone don't show whether spin–orbit coupling has inverted the bands."], "caution": "Some of these results are doubtful; see the notes after them.", "values": {"band_gap_eV": 0.75, "gap_type": "indirect", "valence_top_at": "near k = (0.05, 0.05, 1.5)", "conduction_bottom_at": "zone-boundary point k = (0, 0, 1.5)", "least_direct_gap_eV": 0.93, "least_direct_gap_at": "near k = (0.03, 0.03, 1.5)", "band_gap_with_spin_orbit_eV": 0.49, "least_direct_gap_with_spin_orbit_eV": 0.53}, "structure": {"cell": {"a": 4.341, "c": 20.375}, "sites": [["Cs", "3a", 0, 0, 0], ["Pb", "3a", 0, 0, 0.4832], ["As", "3a", 0, 0, 0.2148]], "relaxed_in": "r²SCAN+rVV10", "starting_structure": "a calculated one from the Alexandria database"}, "ground_state": {"method": "r²SCAN+rVV10", "program": "dft", "energy_above_hull_meV_per_atom": 17, "band_gap_eV": 0.65, "band_gap_with_spin_orbit_eV": 0.4, "magnetic_order": "none"}, "notes_on_the_results": {"notes": ["At their nearest, the two edges' k-points lie 0.15 Å⁻¹ apart.", "In so narrow a gap the coupling may have inverted the bands, which this calculation doesn't check.", "The remaining notes are on the crystal's structure and ground state.", "The crystal lies 17 meV per atom above another structure of this formula, one built by analogy with a form of CsPbSb, in space group C2/m."]}, "run_times": {"this_property": ["HSE06 single point with band energies (3 atoms, 196 k-points, bands at 3 k-points): 24 s on 16 vCPUs (Intel Xeon).", "HSE06+SOC single point with band energies (3 atoms, 196 k-points, bands at 2 k-points): 3.2 min on 16 vCPUs (Intel Xeon).", "Together these used 57 vCPU-minutes."]}}